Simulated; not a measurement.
{"formula": "Mg4Pd3Au2", "space_group": "C2/m", "property": "plasma frequency and Fermi velocity", "method": {"name": "r²SCAN", "program": "The DFT code and BoltzTraP2 26.3.1", "known_error": "In our tests on 28 metals, its plasma frequencies missed the measured ones by 13% in the median and were mostly too high, most of all in the magnets Fe and FeSn, at 1.7 and 2.6 times the measured."}, "notes": ["BoltzTraP2 interpolated the bands from 2984 irreducible k-points. The sums over the Fermi surface are at 300 K, without spin–orbit coupling. The plasma frequency is Drude's, unscreened. All electrons are taken to have one mean free path λ, which isn't calculated. Correlations that make electrons heavier are left out."], "structure": {"cell": {"a": 8.43, "b": 4.199, "c": 8.442, "beta": 100.41}, "sites": [["Mg", "4i", 0.0171, 0, 0.3377], ["Mg", "4i", 0.34, 0, 0.111], ["Pd", "2a", 0, 0, 0], ["Pd", "4i", 0.3368, 0, 0.4348], ["Au", "4i", 0.3235, 0, 0.7796]], "relaxed_in": "r²SCAN", "starting_structure": "a calculated one from the Alexandria database"}, "values": {"plasma_frequency_eV": 6.31, "rms_fermi_velocity_1e5_m_per_s": 9.49, "resistivity_times_mean_free_path_1e-16_ohm_m2": 12.1, "lowest_plasma_frequency_eV": 5.93, "highest_plasma_frequency_eV": 6.71, "resistivity_times_mean_free_path_along_best_axis_1e-16_ohm_m2": 11.0, "resistivity_times_mean_free_path_along_worst_axis_1e-16_ohm_m2": 13.5}, "ground_state": {"method": "r²SCAN", "program": "dft", "energy_above_hull_meV_per_atom": 51, "magnetic_order": "none"}, "notes_on_the_results": {"notes": ["The plasma frequency is 6.71 eV at 19° from a, 6.25 along b and 5.93 at 19° from the normal to the ab plane, with a root mean square of 6.31. On their own k-mesh, these sums have 0.28 states per eV and atom at the Fermi level.", "The resistivity times λ is 11.0 × 10⁻¹⁶ Ω m² at 18° from a, 12.1 along b and 13.5 at 18° from the normal to the ab plane, with a harmonic mean of 12.1."]}, "run_times": {"this_property": ["r²SCAN single point with band energies, 9 runs (9 atoms, 300 k-points): from 12 s (bands at 148 k-points) to 21 s (bands at 1,063 k-points) on 16 vCPUs (AMD EPYC), summing to 2.5 min.", "BoltzTraP2, band interpolation and Boltzmann transport, 4 runs (9 atoms): from 7 s (4 bands, 148 irreducible k-points) to 60 s (5 bands, 2,984 irreducible k-points) on 4 vCPUs (AMD EPYC), summing to 87 s.", "Together these used 46 vCPU-minutes."]}}